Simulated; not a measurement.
{"formula": "Cd2GeO4", "space_group": "Pnma", "property": "the band gap as a Kohn–Sham gap plus an explicit derivative discontinuity", "method": {"name": "the GLLB-SC potential, starting from the crystal as relaxed in r²SCAN", "program": "GPAW 26.7.0", "run_in": "GLLB-SC", "in_general": "Kuisma and colleagues' potential (2010) models exact exchange, and jumps when an electron is added. It runs self-consistently on the ground state's structure, in any antiferromagnetic order, without spin–orbit coupling. Against measured gaps (Tran and Blaha's list, 2017), at measured cells, ours err by 0.35 eV without bias for 29 common s–p semiconductors. They average 0.8 eV too high for 19 wide-gap insulators, and 0.9 too low for four copper(I) compounds. GPAW gives the levels and the discontinuity, and our own scripts find the band edges. Any check in JDFTx uses pseudopotentials from an atomic solver of our own, since it can't read GPAW's files."}, "structure": {"cell": {"a": 11.179, "b": 6.597, "c": 5.22}, "sites": [["Cd", "4a", 0, 0, 0], ["Cd", "4c", 0.2197, 0.25, 0.4883], ["Ge", "4c", 0.4017, 0.25, 0.933], ["O", "4c", 0.0471, 0.25, 0.7105], ["O", "4c", 0.4038, 0.25, 0.2668], ["O", "8d", 0.1652, 0.539, 0.2801]], "relaxed_in": "r²SCAN", "starting_structure": "a measured one from the Crystallography Open Database"}, "values": {"band_gap_in_GLLB-SC_in_eV": 3.02, "excess_of_the_least_direct_gap_over_the_band_gap_in_GLLB-SC_in_eV": 0}, "notes_on_the_results": {"notes": ["Band gap in GLLB-SC, by GPAW, on the structure that r²SCAN gave: 3.02 eV, direct, at Γ.", "The Kohn–Sham levels lie 2.11 eV apart, and the derivative discontinuity raises the empty ones by 0.91 eV.", "Band gap in r²SCAN itself, by our DFT code in the ground state: 1.75 eV, direct, at Γ."]}, "run_times": {"this_calculation": ["GPAW, GLLB-SC ground state and band-edge search (28 atoms, 24 k-points): 12 min on 16 vCPUs (Intel Xeon)."]}}